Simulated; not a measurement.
{"formula": "Y2NiCoO6", "space_group": "P2_1/c", "property": "band gap and magnetic moments under pressure", "method": {"name": "r²SCAN+U (U = 2.4 eV on Ni and 2.3 eV on Co), from cells of slightly less and more volume with the shape and atoms relaxed, at 0 K", "program": "dft", "known_error": "In our tests of r²SCAN on nine mostly stiff crystals without moments, the gap's dE/d ln V was on average 1.0 eV from the measured one and its dE/dP 7 meV per GPa, though a soft crystal's error per GPa can be many times that, and those tests say nothing of a magnet's slopes."}, "notes": ["The remaining notes are on the crystal's structure and ground state.", "In our tests on oxides, the gap in r²SCAN with a U missed measured ones by 0.5 eV on average, and was about as often too wide as too narrow.", "r²SCAN+U can choose the wrong magnetic order, or give one to a crystal that really has none."], "caution": "The crystal's structure or ground state is in some doubt; see the notes after the results.", "values": {"gap_slope_with_pressure_meV_per_GPa": 6.9, "gap_slope_with_log_volume_eV": -1.32, "least_direct_gap_slope_with_log_volume_eV": -1.59, "log_moment_slope_with_log_volume": 0.7, "hydrostatic_bulk_modulus_GPa": 192}, "structure": {"cell": {"a": 5.192, "b": 5.53, "c": 9.048, "beta": 124.8}, "sites": [["Y", "4e", 0.23, 0.0719, 0.7493], ["Ni", "2a", 0, 0, 0], ["Co", "2d", 0.5, 0, 0.5], ["O", "4e", 0.1529, 0.1886, 0.4501], ["O", "4e", 0.2617, 0.7064, 0.4465], ["O", "4e", 0.3597, 0.0315, 0.2582]], "relaxed_in": "r²SCAN+U (U = 2.4 eV on Ni and 2.3 eV on Co)", "starting_structure": "a calculated one from the Alexandria database"}, "ground_state": {"method": "r²SCAN+U", "program": "dft", "energy_above_hull_meV_per_atom": 0, "band_gap_eV": 0.94, "magnetic_order": "ferromagnetic"}, "notes_on_the_results": {"notes": ["With 2% less and more volume (steps of 0.02 in ln V), and the shape and atoms relaxed, in the same magnetic order, the pressure changes by +4.02 and −3.66 GPa, which is a bulk modulus of 192 GPa. Each 1% of volume changes a by 0.35%, b by 0.33% and c by 0.34%, and the angles too.", "The r²SCAN+U gap changes by +23 meV when squeezed and by −30 meV when stretched, so dE/d ln V is −1.32 eV and dE/dP is 6.9 meV per GPa.", "The least direct gap changes by +28 meV when squeezed and by −36 meV when stretched, so its dE/d ln V is −1.59 eV and its dE/dP is 8.3 meV per GPa.", "The integral of the spin density's size, which is 0.35 μB per atom, changes by −1.32% when squeezed and by +1.47% when stretched, so d ln m/d ln V is 0.70. The net moment doesn't change.", "The remaining notes are on the crystal's structure and ground state.", "Learned potentials relaxed some other structures of this formula and put them higher, and DFT didn't calculate them, so one may still be lower."]}, "run_times": {"this_property": ["r²SCAN+U relaxation in a fixed cell, 9 runs (20 atoms, 200 k-points, spin-polarised): from 29 s (2 steps) to 88 s (4 steps) on 16 vCPUs (AMD EPYC), summing to 9.3 min.", "r²SCAN+U single point with band energies, 3 runs (20 atoms, 200 k-points, bands at 56 k-points, spin-polarised): 33 to 37 s each on 16 vCPUs (AMD EPYC), summing to 1.8 min.", "Together these used 2.9 vCPU-hours."]}}